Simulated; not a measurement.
{"title": "Diffusion of Os through CsCl-type RuSi, by Ru vacancies", "series": ["Guests in CsCl-type RuSi, on the Ru site", "Os in silicides, on a metal's site"], "method": "Plane-wave PAW DFT in our DFT code, in a neutral periodic cell of the ideal crystal, of fixed size, at 0 K, with no zero-point energy or spin–orbit coupling. The learned potential PET-OMat-S 1.0 proposed starting structures, and gives none of the values. r²SCAN relaxed them with quicker settings: a 2×2×2 k-mesh, a smearing of 0.2 eV, coarser grids, larger cores for a host's late metals, and plane waves that fade out around 390 eV. r²SCAN's energies are single points at those structures, on a 6×6×6 mesh (interpolated from a coarser one) with that cutoff at 570 eV and a search for lower electronic and magnetic states, and are extrapolated from a smearing of 0.1 eV to none. PBEsol, RPBE and optB86b-vdW gave single points on the coarse mesh, with spin only where r²SCAN has moments and with those structures stretched to each one's own lattice, and take r²SCAN's correction for the mesh.", "search": "The potential found 5 forms and tried 24 paths between them. r²SCAN then made 6 relaxations, screened the saddles that could matter by single points, and made 5 climbing-image elastic bands, from bent starts. No saddle's vibrations were calculated. The search allows one vacancy, within 5.3 Å of the guest, and at most one host atom on a wrong site, so it leaves out clusters of vacancies. This is diffusion through the perfect lattice, while in a real film grain boundaries are often much faster.", "definitions": "The migration barrier is the highest saddle of the lowest path found on which the guest can travel without end, over the defect's lowest form. The pair has to travel as a whole, so the vacancy must also get round the guest, or leave it and come back. A binding energy is positive where the two attract. The activation energies are the highest saddle over the lone guest on its site, with and without the cost of making the vacancy, and hold at low temperature while few guests are paired. But where a vacancy costs less than the binding energy, most guests on these sites are paired in equilibrium, so the one with equilibrium vacancies counts from the pair, and equals the migration barrier. Clusters aren't allowed for. A guest that prefers another sort of site has to pay that difference too. A removed host atom goes to a reservoir at either of two limits. Each is where the host meets that pure element (hexagonal close-packed Ru; diamond-cubic Si) or, if that comes first, where the other element's vacancies cost nothing. Each method has its own limits, which are named as in r²SCAN. These are outer bounds, which ignore antisites, the host's other compounds and any that the guest would form. A relaxation volume is by how much the defect would swell a free crystal, and directions are on the conventional cell's three axes.", "known_errors": "Against measurements, the main method's activation energies with equilibrium vacancies, taken at a pure element's chemical potential or midway between the two and not at these records' narrower limits, were 51% off on average (2.25 eV, and at worst 101% too high, for Mo in MoSi₂) for 10 cases in TiC, ZrC, NbC, NiAl, MoSi₂, TiSi₂, CoSi₂ and TiN, and 9 were too high. That misses our mark for the values. The other functionals erred alike. The cell's size and the search's limits explain a part. The rest, which wasn't tested, is probably that real samples are off stoichiometry, and diffuse by clusters of defects or along boundaries. So diffusion in a real film may be many decades faster. The barrier wasn't checked apart from the other terms. In tests, a final mesh 1.6 times as dense moved 9 barriers by 0.01 eV on average (0.4% of their size, and 0.03 eV at most), and 21 vacancies' formation energies by 0.03 eV on average (1.4% of their size, and 0.13 eV at most). Cells of twice the size moved 14 barriers by 0.09 eV on average (3.0% of their size, and 0.39 eV at most), and 12 vacancies' formation energies by 0.07 eV on average (2.3% of their size, and 0.29 eV at most). VASP in our DFT code's place moved 7 barriers by 0.01 eV on average (0.3% of their size, and 0.02 eV at most), and 4 vacancies' formation energies by 0.01 eV on average (0.3% of their size, and 0.02 eV at most). The search can miss a lower path or form. Of 53 routes that a test searched again, twice as hard and with other potentials, 4 ended with a saddle or a resting form over 0.1 eV lower, and 2 with one that much higher, by up to 23% of the barrier. Binding energies are less sure in proportion. The denser mesh moved 7 of them by 0.03 eV on average (9% of their size, and 0.06 eV at most), and the larger cells moved 10 by 0.04 eV (10%, and 0.14 eV at most).", "host": {"name": "CsCl-type RuSi", "structure": "CsCl type", "space_group": "Pm-3m (221)", "r²SCAN lattice constants, Å": [2.914, 2.914, 2.914], "r²SCAN bulk modulus, GPa": 279, "supercell": "108 sites, at least 12.36 Å from their images", "formation energy, eV per atom": {"r²SCAN": -0.65, "PBEsol": -0.71, "RPBE": -0.6, "optB86b-vdW": -0.59}, "r²SCAN mean Bader charges, e": {"Ru": -0.78, "Si": 0.78}, "r²SCAN chemical potentials, in eV from the pure elements'": {"Si-rich": {"Ru": -1.3, "Si": 0.0}}}, "values": {"migration barrier, eV": {"r²SCAN": 4.79, "PBEsol": 4.59, "RPBE": 4.2, "optB86b-vdW": 4.35}, "vacancy's formation energy, eV": {"against pure Ru": {"r²SCAN": 1.98, "PBEsol": 2.03, "RPBE": 1.86, "optB86b-vdW": 1.89}, "Ru-rich (where Si vacancies cost nothing)": {"PBEsol": 1.52, "RPBE": 1.13, "optB86b-vdW": 1.31}, "Si-rich": {"r²SCAN": 0.68, "PBEsol": 0.6, "RPBE": 0.66, "optB86b-vdW": 0.71}}, "activation energy with equilibrium vacancies, eV": {"Ru-rich (where Si vacancies cost nothing)": {"r²SCAN": 5.69, "PBEsol": 6.06, "RPBE": 5.28, "optB86b-vdW": 5.61}, "Si-rich": {"r²SCAN": 5.42, "PBEsol": 5.14, "RPBE": 4.81, "optB86b-vdW": 5.01}}, "binding energy of the lowest pair, eV": {"r²SCAN": 0.05, "PBEsol": 0.04, "RPBE": 0.05, "optB86b-vdW": 0.05}, "activation energy at a fixed concentration of vacancies, eV": {"r²SCAN": 4.74, "PBEsol": 4.54, "RPBE": 4.15, "optB86b-vdW": 4.3}, "r²SCAN binding energy of a pair 5.05 Å apart, eV": 0.01, "the path's highest hop that moves the guest": {"in which": "the guest moves 2.89 Å", "its top over the lowest pair, eV": {"r²SCAN": 4.79, "PBEsol": 4.59, "RPBE": 4.2, "optB86b-vdW": 4.35}}, "directions": "That barrier is for travel in all three dimensions."}, "rates": {"about": "Each is log₁₀ of a rate in s⁻¹, as ν exp(−E/kT) with that functional's energy. ν is 3.6 THz, the frequency in a sine-shaped well of the limiting hop's r²SCAN height, length and mass. That leaves out the entropy and the number of equivalent hops, which can add two or more decades, and an error of 0.1 eV is 0.75 decades at 400 °C.", "one pair's passages over the highest saddle": {"100 °C": {"r²SCAN": -52.1, "PBEsol": -49.4, "RPBE": -44.2, "optB86b-vdW": -46.2}, "400 °C": {"r²SCAN": -23.3, "PBEsol": -21.8, "RPBE": -18.9, "optB86b-vdW": -20.0}, "800 °C": {"r²SCAN": -9.9, "PBEsol": -9.0, "RPBE": -7.2, "optB86b-vdW": -7.9}}}, "the lowest form, in r²SCAN": {"form": "The guest is on a site of Ru, 0.01 Å from its centre. Empty site: Ru (2.9 Å from the guest).", "guest's nearest atoms' distances, Å": {"Si": [2.48, 2.48, 2.48, 2.48, 2.54, 2.54, 2.54, 2.54], "Ru": [2.92, 2.92, 2.92, 2.92, 2.93]}, "guest's Bader charge, e": -1.48, "guest's Bader volume, Å³": 18.3, "guest's moment, μB": 0.0, "relaxation volume, Å³": -5.2, "atoms around the guest (x y z from it, Å)": "Si -1.38 1.38 1.53; Si 1.38 1.38 1.53; Si -1.38 -1.38 1.53; Si 1.38 -1.38 1.53; Si -1.47 1.47 -1.46; Si 1.47 1.47 -1.46; Si -1.47 -1.47 -1.46; Si 1.47 -1.47 -1.46; Ru 0.00 2.92 -0.01; Ru 0.00 -2.92 -0.01; Ru -2.92 0.00 -0.01; Ru 2.92 0.00 -0.01; Ru 0.00 0.00 -2.93"}, "the highest saddle, in r²SCAN": {"on a hop in which": "the guest moves 2.89 Å", "guest's nearest atoms' distances, Å": {"Si": [2.32, 2.32, 2.32, 2.32]}, "guest's Bader charge, e": -1.32, "guest's Bader volume, Å³": 21.1, "guest's moment, μB": 0.0, "relaxation volume, Å³": 3.6, "atoms around the guest (x y z from it, Å)": "Si 1.64 1.64 0.00; Si 1.64 -1.64 0.00; Si -1.64 1.64 0.00; Si -1.64 -1.64 0.00; Ru 2.85 0.00 -1.45; Ru 2.85 0.00 1.45; Ru 0.00 2.86 1.45; Ru 0.00 2.86 -1.45; Ru 0.00 -2.86 1.45; Ru 0.00 -2.86 -1.45; Ru -2.86 0.00 -1.45; Ru -2.86 0.00 1.45"}, "path": {"about": "Energies here are r²SCAN's with the quicker settings, over form A, which is the lowest with the final ones. These hops can be repeated without end, and each round advances the guest by 1.68 Å along [1 1 1] on average.", "forms": {"A": {"energy, eV": 0.0, "form": "The guest is on a site of Ru, 0.01 Å from its centre. Empty site: Ru (2.9 Å from the guest)."}, "B": {"energy, eV": 0.06, "form": "The guest is on a site of Ru, 0.0 Å from its centre. Empty site: Ru (4.1 Å from the guest)."}}, "hops": [{"from": "A", "to": "B", "in which": "an atom of Ru moves 2.9 Å", "top, eV": 3.74}, {"from": "B", "to": "A", "in which": "an atom of Ru moves 2.9 Å", "top, eV": 3.74}, {"from": "A", "to": "A", "in which": "the guest moves 2.89 Å"}]}, "run_times": ["r²SCAN relaxation of the perfect supercell, in our DFT code (108 atoms): 90 s on 16 vCPUs (Intel Xeon).", "r²SCAN single points at the full cutoff, on the fine mesh with a search for lower electronic states, and on the coarse mesh, in our DFT code, 6 runs (107 to 108 atoms): 49 to 60 s each on one H100.", "single points in PBEsol, RPBE, optB86b-vdW, in our DFT code, 4 runs (107 to 108 atoms): 10 to 19 s each on one H100.", "relaxations of a reference crystal or molecule in each functional, in our DFT code, 8 runs (2 to 8 atoms): 6 to 31 s each on 8 vCPUs (AMD EPYC, AMD EPYC 9755).", "a search for forms and paths with the learned potential PET-OMat-S 1.0, which only proposes structures (107 atoms): 260 s on 8 vCPUs (AMD EPYC).", "a stretch of the search for the lowest path, which is many r²SCAN relaxations and elastic bands, in our DFT code (107 atoms): 92 s on one H100.", "a search for single sites' forms with the learned potential PET-OMat-S 1.0, which only proposes structures, 2 runs (107 to 108 atoms): 50 to 286 s each on 4 vCPUs (AMD EPYC, Intel Xeon).", "r²SCAN relaxations of one site, in our DFT code, 2 runs (107 to 108 atoms): 37 to 107 s each on 8 vCPUs (AMD EPYC, AMD EPYC 9755)."]}